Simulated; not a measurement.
{"formula": "KLiZnS2", "space_group": "I-4m2", "property": "refractive index and optical absorption", "method": {"name": "r²SCAN by independent particles, moved to HSE06's gap, without excitons, local fields, phonons or spin–orbit coupling", "program": "dft", "known_error": "In our tests on 54 crystals with direct gaps over 1.2 eV, it missed the refractive index measured below the gap by 3% on average, while Abbe numbers were about a quarter too high, and absorption near the edge was often only half the measured."}, "notes": ["The onsets share the error of HSE06's gap. In our tests on 150 semiconductors to which it gave 1 to 4 eV, HSE06 missed the measured gap by 0.3 eV on average, and was up to about 1 eV too narrow in ionic ones.", "The remaining notes are on the crystal's structure and ground state.", "The gap in r²SCAN is typically 20 to 30% too narrow, by our tests."], "structure": {"cell": {"a": 3.939, "c": 13.222}, "sites": [["K", "2a", 0, 0, 0], ["Li", "2c", 0, 0.5, 0.25], ["Zn", "2d", 0, 0.5, 0.75], ["S", "4e", 0, 0, 0.3516]], "relaxed_in": "r²SCAN", "starting_structure": "a calculated one from the Materials Project"}, "values": {"refractive_index_at_long_wavelengths": 2.06, "electronic_permittivity": 4.23, "refractive_index_at_589_nm": 2.13, "refractive_index_at_589_nm_by_polarisation": {"across c": 2.14, "along c": 2.09}, "birefringence_at_long_wavelengths": 0.043, "birefringence_at_589_nm": 0.05, "abbe_number": 20, "onset_of_direct_absorption_at_1_per_μm_eV": 3.76, "onset_above_band_gap_eV": 0.08, "onset_of_direct_absorption_at_10_per_μm_eV": 4.45, "direct_absorption_at_589_nm_per_μm": 0, "efficiency_of_an_ideal_solar_cell_0.5_μm_thick_by_direct_absorption_percent": 0.4}, "ground_state": {"method": "r²SCAN", "program": "dft", "energy_above_hull_meV_per_atom": 0, "magnetic_order": "none"}, "notes_on_the_results": {"notes": ["Every transition is moved up by 0.58 eV, which makes the least direct gap 3.72 eV, as in HSE06. The band gap in HSE06 is 3.67 eV, and without phonons nothing is absorbed between the two.", "The transition across r²SCAN's least direct gap, at Γ, is allowed: its Kane energy 2|p|²/m is 2.43 eV, as a mean over polarisations (0.00 across c and 7.3 along c). Another strong transition lies only 0.03 eV higher, and isn't counted.", "The polarisations' onsets lie close together: their spread, from where one reaches 1 per μm to where all do, is 0.03 eV.", "Up to 11 eV, the mean ε₂, smoothed by 0.1 eV, has peaks of 2.3 at 5.0 eV and 8.1 at 7.2 eV."]}, "run_times": {"this_property": ["HSE06 single point with band energies (5 atoms, 75 k-points, bands at 3 k-points): 6 s on 16 vCPUs (AMD EPYC).", "r²SCAN single point with independent-particle optics (5 atoms, 147 k-points, 39 bands, k·p interpolation between the k-points): 25 s on 4 vCPUs (Intel Xeon).", "r²SCAN single point with independent-particle optics (5 atoms, 147 k-points, 1 k-point for the optics, 10 empty bands): 10 s on 4 vCPUs (Intel Xeon).", "Together these used 3.9 vCPU-minutes."]}}